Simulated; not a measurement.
{"material": "amorphous SiO₂/largely crystalline HfO₂ with an oxide layer of 75% Ce and 25% V", "family": "dipole layers between amorphous silica and largely crystalline hafnia", "design": {"dopant": "V", "codopant": "Ce", "share": 75}, "added_cations_1e14_per_cm2": {"Ce": 5.44, "V": 1.81}, "method": "Learned potentials made this structure. NEP89 quenched the two films, and PET-MAD relaxed them, and then, with every mass set to 25 u, melted the middle of the stack at 5000 K, held it at 3200 K for 4.5 ps, cooled it to 1400 K in 9 ps and then to 100 K, and relaxed it. r²SCAN at 500 eV (PAW, Γ point, dipole correction) then relaxed it for up to 12 steps, towards 0.12 eV/Å. Atoms tagged 0 stayed where the potentials put them, and those tagged 2 moved as one body. The undoped stacks' and crystalline oxides' values were calculated beforehand in the DFT code, with the same PAW files. A threshold shift is the vacuum step of a blank, which is the same stack with a layer of HfO₂, less this stack's.", "check_against_measurements": "This method missed its check: for six elements, differences between mean shifts were 0.32 V off, where 0.25 was allowed and predicting no change gives 0.44. That supports a large change's direction, and not its size. The other quantities are unchecked. No measured shift was compared for Ce. No measured shift was compared for V.", "limits": "There is no silicon channel, gate metal or fixed charge, and the layer was put at the interface by hand. The potentials have no explicit long-range electrostatics. PET-MAD's energies favour large dipoles more than r²SCAN's do, so it probably exaggerates differences between layers. The slab's free faces can set its gap. The melt's height is fixed by an assumed volume for each oxide, which the added thickness mostly repeats.", "note": "This is one small glass. Its step scatters from glass to glass by 0.6 to 1.2 V, depending on the layer, so only the mean of many is a prediction. A state's shares are as the DFT code divides it among the atoms, and another division would give other shares.", "zero_of_the_shifts": "The blank only adds HfO₂ to HfO₂, which should shift nothing, yet its vacuum step lies 0.26 ± 0.05 V from that of the stack with no layer, for an unknown cause. So the zero of these shifts is unsure by about that much, and those from the blank were mostly more negative than the measured ones.", "threshold_shift_of_all_cells_V": {"mean": -0.461, "standard_error": 0.061, "cells": 122, "mean_from_the_stack_with_no_layer": -0.198}, "r2SCAN": {"vacuum_step_hafnia_less_silica_eV": -0.439, "slab_gap_eV": 1.209, "highest_filled_state_shares": {"O": 0.93, "Si": 0.0, "Hf": 0.03, "Ce": 0.04, "V": 0.0}, "lowest_empty_state_shares": {"O": 0.03, "Si": 0.0, "Hf": 0.0, "Ce": 0.96, "V": 0.0}, "threshold_shift_V": -1.081, "largest_force_left_eV_per_angstrom": 0.109, "dopants": {"Ce": {"effective_coordination_number": 5.44, "oxygen_bond_angstrom": 2.246, "share_of_its_oxygens_on_Si": 0.31, "share_of_its_oxygens_on_Hf": 0.5}, "V": {"effective_coordination_number": 4.09, "oxygen_bond_angstrom": 1.725, "share_of_its_oxygens_on_Si": 0.38, "share_of_its_oxygens_on_Hf": 0.12}}, "Si_O_Si_bridges": 43, "oxygens_on_one_Si": 10, "O_O_bonds": 0}, "structure_from_the_learned_potentials": {"cell_angstrom": [10.5, 10.5, 30.0], "elements": "O Si O Si O O O Si O O Si Si O O Si Si O Si O Si O O O O O O Si O O Si Si O Si O O O O O O O O O Si O Si Si Si Si O O O O O O O O Si Si O O O O Si Si O O Si O O O O Si O O Hf O Hf O O O O O O O Hf Hf O Hf O O O O O O O O O O O Hf O Hf O O O Hf Hf O Hf O Hf O O O O Hf O O O O O Hf Hf Hf O Hf O Hf O O O O O Hf Hf O Hf Hf Hf O Hf O Hf O O O O Ce O O Ce O Ce V O O O Ce O O Ce V Ce O O O O O O", "tags": "1001101011100111000101100011100111001000000110010111100010001011001111101211211111111112221221112222222121112221222121212221111122212112222111221111111111111111111111111", "positions_angstrom": [[6.05, 6.165, 15.744], [8.084, 5.656, 6.766], [2.458, 1.23, 7.962], [1.258, 0.501, 12.422], [3.918, 5.784, 9.966], [4.621, 7.228, 5.671], [2.554, 3.254, 9.961], [8.967, 0.831, 7.35], [1.63, 5.351, 20.569], [5.4, 8.116, 10.572], [3.387, 4.434, 10.731], [7.81, 8.662, 6.967], [7.625, 8.585, 8.6], [8.402, 7.225, 10.704], [2.325, 6.598, 12.139], [6.458, 9.068, 9.714], [8.011, 5.58, 8.394], [2.859, 3.557, 5.933], [8.404, 7.239, 6.439], [1.062, 6.292, 14.832], [5.014, 1.647, 7.408], [9.784, 9.447, 10.975], [8.719, 8.507, 13.144], [6.356, 9.006, 6.335], [0.539, 3.223, 8.13], [4.599, 8.04, 8.134], [5.799, 2.682, 11.401], [9.433, 3.535, 13.038], [3.756, 7.263, 12.534], [5.016, 5.669, 6.085], [3.93, 6.607, 8.56], [5.313, 1.589, 12.484], [1.226, 7.405, 9.35], [2.427, 5.006, 11.901], [9.648, 1.973, 6.401], [4.716, 5.544, 7.663], [1.03, 0.651, 10.796], [10.43, 6.488, 9.118], [6.643, 5.344, 6.001], [5.637, 10.237, 8.924], [2.336, 6.854, 8.318], [2.965, 3.714, 7.544], [6.07, 1.26, 8.555], [7.211, 3.261, 11.849], [4.973, 8.297, 12.152], [10.417, 3.417, 6.612], [4.815, 8.59, 6.605], [8.536, 8.636, 11.543], [9.85, 0.458, 8.644], [7.302, 9.588, 11.012], [6.988, 4.816, 19.502], [2.623, 1.385, 12.619], [1.723, 7.313, 10.86], [3.967, 4.629, 5.338], [7.546, 1.38, 7.908], [0.984, 8.976, 9.21], [4.069, 0.751, 13.06], [3.644, 0.997, 6.82], [3.87, 9.921, 6.39], [9.304, 4.615, 6.381], [4.701, 3.84, 11.411], [1.226, 3.705, 5.629], [8.95, 6.052, 9.696], [8.341, 4.372, 12.143], [8.76, 9.914, 6.562], [3.258, 1.998, 5.573], [0.134, 10.181, 9.838], [3.161, 10.36, 18.642], [5.937, 2.135, 9.887], [7.833, 5.564, 13.081], [10.327, 0.933, 13.208], [2.073, 2.758, 8.496], [0.158, 10.392, 18.75], [3.278, 9.048, 22.84], [10.328, 6.61, 20.477], [10.277, 2.456, 19.063], [1.526, 7.934, 23.126], [3.702, 5.059, 18.777], [5.025, 10.416, 20.399], [5.492, 0.377, 17.295], [3.193, 7.732, 18.869], [4.967, 7.766, 21.026], [5.033, 2.424, 21.046], [8.632, 8.787, 16.372], [6.931, 0.734, 20.554], [3.372, 6.424, 20.49], [8.535, 2.394, 21.002], [10.277, 0.021, 24.229], [8.526, 4.118, 24.655], [5.024, 4.118, 24.662], [4.376, 8.492, 16.561], [8.528, 1.312, 24.604], [1.529, 9.372, 24.652], [6.946, 9.512, 19.137], [0.905, 4.716, 14.641], [1.646, 10.404, 20.802], [10.276, 9.048, 22.839], [8.525, 9.37, 24.655], [5.026, 6.561, 24.605], [3.278, 5.268, 24.231], [10.274, 1.271, 22.644], [3.278, 0.017, 24.231], [1.523, 6.562, 24.598], [6.799, 2.132, 19.098], [1.522, 1.314, 24.601], [8.528, 3.523, 19.165], [5.007, 9.226, 18.565], [1.576, 2.438, 20.99], [6.777, 0.019, 24.231], [3.279, 3.798, 22.84], [8.525, 2.682, 23.129], [8.436, 7.3, 20.915], [6.772, 3.799, 22.841], [3.278, 1.271, 22.649], [5.027, 9.369, 24.658], [1.598, 9.066, 19.281], [6.771, 6.522, 22.649], [4.982, 5.203, 20.858], [6.774, 9.05, 22.839], [1.507, 4.812, 17.129], [10.276, 6.52, 22.644], [8.525, 7.934, 23.128], [6.775, 5.267, 24.233], [7.093, 1.89, 16.895], [5.764, 7.196, 18.579], [10.385, 1.061, 20.501], [3.466, 2.462, 19.079], [6.536, 6.575, 20.446], [1.529, 4.12, 24.654], [3.278, 6.521, 22.647], [5.03, 1.312, 24.607], [8.179, 3.463, 17.239], [8.528, 6.559, 24.599], [3.355, 1.055, 20.538], [5.208, 3.659, 19.437], [10.278, 3.796, 22.839], [5.026, 7.931, 23.13], [1.528, 2.682, 23.127], [10.277, 5.268, 24.228], [8.76, 10.344, 20.504], [8.853, 9.463, 18.386], [10.361, 7.908, 18.938], [5.026, 2.681, 23.131], [6.775, 1.273, 22.647], [1.564, 7.799, 20.971], [1.483, 9.613, 13.226], [10.21, 7.058, 15.261], [4.297, 6.344, 17.073], [1.458, 9.457, 15.935], [10.48, 2.512, 15.372], [1.487, 3.771, 19.124], [7.986, 1.724, 14.842], [10.09, 9.282, 14.943], [1.547, 3.6, 15.936], [4.231, 9.746, 12.403], [2.467, 6.767, 15.594], [9.839, 5.017, 19.437], [3.73, 1.552, 16.911], [1.664, 2.283, 17.165], [3.107, 3.346, 15.434], [3.105, 8.827, 14.8], [9.454, 2.199, 14.134], [7.482, 6.994, 14.625], [8.45, 0.661, 17.509], [4.019, 0.492, 14.662], [6.022, 8.054, 13.334], [5.286, 3.067, 17.259], [1.346, 6.941, 13.354], [9.02, 4.788, 10.72]]}, "structure_after_r2SCAN": {"cell_angstrom": [10.5, 10.5, 30.0], "elements": "O Si O Si O O O Si O O Si Si O O Si Si O Si O Si O O O O O O Si O O Si Si O Si O O O O O O O O O Si O Si Si Si Si O O O O O O O O Si Si O O O O Si Si O O Si O O O O Si O O Hf O Hf O O O O O O O Hf Hf O Hf O O O O O O O O O O O Hf O Hf O O O Hf Hf O Hf O Hf O O O O Hf O O O O O Hf Hf Hf O Hf O Hf O O O O O Hf Hf O Hf Hf Hf O Hf O Hf O O O O Ce O O Ce O Ce V O O O Ce O O Ce V Ce O O O O O O", "tags": "1001101011100111000101100011100111001000000110010111100010001011001111101211211111111112221221112222222121112221222121212221111122212112222111221111111111111111111111111", "positions_angstrom": [[6.089, 5.837, 15.468], [8.084, 5.656, 6.766], [2.458, 1.23, 7.962], [1.393, 0.448, 12.325], [3.924, 5.762, 9.955], [4.621, 7.228, 5.671], [2.571, 3.233, 9.956], [8.967, 0.831, 7.35], [1.994, 5.104, 20.311], [5.48, 8.017, 10.498], [3.408, 4.408, 10.723], [7.81, 8.662, 6.967], [7.625, 8.585, 8.6], [8.431, 7.239, 10.686], [2.346, 6.58, 12.083], [6.479, 9.068, 9.702], [8.011, 5.58, 8.394], [2.859, 3.557, 5.933], [8.404, 7.239, 6.439], [1.218, 6.177, 14.741], [5.014, 1.647, 7.408], [9.788, 9.5, 10.975], [8.772, 8.48, 13.127], [6.356, 9.006, 6.335], [0.539, 3.223, 8.13], [4.599, 8.04, 8.134], [5.855, 2.698, 11.388], [9.556, 3.531, 12.946], [3.788, 7.238, 12.464], [5.016, 5.669, 6.085], [3.93, 6.607, 8.56], [5.429, 1.555, 12.444], [1.22, 7.409, 9.332], [2.438, 4.988, 11.876], [9.648, 1.973, 6.401], [4.716, 5.544, 7.663], [1.154, 0.611, 10.706], [10.43, 6.488, 9.118], [6.643, 5.344, 6.001], [5.637, 10.237, 8.924], [2.336, 6.854, 8.318], [2.965, 3.714, 7.544], [6.07, 1.26, 8.555], [7.246, 3.311, 11.849], [5.027, 8.244, 12.055], [10.417, 3.417, 6.612], [4.815, 8.59, 6.605], [8.562, 8.642, 11.529], [9.85, 0.458, 8.644], [7.302, 9.577, 11.017], [7.373, 4.559, 19.216], [2.748, 1.342, 12.536], [1.748, 7.317, 10.827], [3.967, 4.629, 5.338], [7.546, 1.38, 7.908], [0.984, 8.976, 9.21], [4.184, 0.672, 12.928], [3.644, 0.997, 6.82], [3.87, 9.921, 6.39], [9.304, 4.615, 6.381], [4.715, 3.817, 11.415], [1.226, 3.705, 5.629], [8.956, 6.052, 9.687], [8.426, 4.375, 12.123], [8.76, 9.914, 6.562], [3.258, 1.998, 5.573], [0.152, 10.189, 9.821], [3.501, 10.101, 18.334], [5.972, 2.159, 9.87], [7.981, 5.595, 13.05], [10.459, 0.913, 13.016], [2.073, 2.758, 8.496], [0.486, 10.137, 18.498], [3.662, 8.778, 22.543], [10.705, 6.35, 20.183], [10.656, 2.201, 18.773], [1.909, 7.664, 22.828], [4.059, 4.776, 18.573], [5.357, 10.144, 20.095], [5.852, 0.112, 17.016], [3.52, 7.453, 18.567], [5.335, 7.51, 20.713], [5.46, 2.129, 20.745], [8.648, 8.432, 16.133], [7.243, 0.477, 20.293], [3.746, 6.162, 20.225], [8.918, 2.139, 20.713], [10.66, -0.25, 23.931], [8.908, 3.848, 24.357], [5.407, 3.848, 24.364], [4.671, 8.26, 16.271], [8.911, 1.042, 24.306], [1.912, 9.102, 24.355], [7.272, 9.219, 18.879], [1.144, 4.607, 14.479], [2.007, 10.141, 20.509], [10.659, 8.778, 22.542], [8.908, 9.1, 24.357], [5.409, 6.291, 24.307], [3.661, 4.998, 23.933], [10.656, 1.001, 22.346], [3.662, -0.253, 23.934], [1.906, 6.292, 24.3], [7.211, 1.838, 18.81], [1.905, 1.044, 24.303], [8.922, 3.279, 18.893], [5.352, 8.949, 18.277], [1.951, 2.171, 20.695], [7.16, -0.252, 23.933], [3.662, 3.528, 22.542], [8.908, 2.412, 22.831], [8.81, 7.049, 20.592], [7.156, 3.529, 22.544], [3.661, 1.001, 22.351], [5.41, 9.099, 24.36], [1.936, 8.824, 18.971], [7.154, 6.252, 22.351], [5.377, 4.944, 20.59], [7.157, 8.78, 22.541], [2.029, 4.655, 16.881], [10.659, 6.25, 22.347], [8.908, 7.663, 22.831], [7.158, 4.997, 23.935], [7.473, 1.586, 16.66], [6.078, 6.912, 18.266], [10.743, 0.821, 20.218], [3.844, 2.207, 18.816], [6.907, 6.327, 20.128], [1.912, 3.85, 24.357], [3.661, 6.251, 22.349], [5.413, 1.042, 24.309], [8.566, 3.161, 16.98], [8.911, 6.289, 24.301], [3.7, 0.787, 20.255], [5.606, 3.404, 19.176], [10.66, 3.526, 22.542], [5.409, 7.661, 22.832], [1.911, 2.412, 22.83], [10.66, 4.998, 23.93], [9.092, 10.099, 20.186], [9.178, 9.177, 18.21], [10.702, 7.652, 18.628], [5.408, 2.411, 22.834], [7.158, 1.003, 22.349], [1.927, 7.55, 20.657], [1.61, 9.574, 13.15], [10.406, 6.914, 15.286], [4.449, 6.041, 16.827], [1.624, 9.206, 15.836], [10.768, 2.397, 15.179], [1.87, 3.529, 18.855], [8.212, 1.577, 14.628], [10.247, 9.131, 14.881], [1.921, 3.448, 15.664], [4.312, 9.714, 12.185], [2.68, 6.632, 15.388], [10.241, 4.769, 19.118], [4.095, 1.362, 16.683], [2.026, 2.114, 16.872], [3.446, 3.182, 15.093], [3.307, 8.672, 14.659], [9.67, 2.154, 13.988], [7.512, 6.985, 14.607], [8.871, 0.271, 17.077], [4.173, 0.318, 14.512], [6.023, 8.037, 13.282], [5.662, 2.831, 17.016], [1.364, 6.936, 13.29], [9.055, 4.779, 10.678]]}, "run_times": ["melt and quench of 2 cells with the learned potential PET-MAD, 64 runs (169 atoms): 2,076 to 7,426 s each on 4 vCPUs (AMD EPYC, Intel Xeon).", "r²SCAN relaxation, 126 runs (169 atoms): 527 to 4,284 s each on 16 vCPUs (AMD EPYC, Intel Xeon).", "HSE06 single point, 4 runs (169 atoms): 1,064 to 1,341 s each on 16 vCPUs (AMD EPYC, Intel Xeon).", "r²SCAN relaxation, with no result as it passed its time limit: 21,604 s on 16 vCPUs (Intel Xeon)."]}